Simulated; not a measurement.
{"formula": "C12H14CuO7P2", "space_group": "C2/c", "property": "relaxed structure and formation energy", "method": {"name": "r²SCAN+rVV10", "program": "dft", "known_error": "On molecular and organic crystals with hydrogen in our tests, none with a Hubbard U, it put 14 formation energies 0.1 eV per atom below their measured enthalpies, and made volumes 5% too small, on average. Its competing phases and elements may have used any of our builds. Put on one zero, their energies agreed within 0.13 meV per atom in nine of ten, but about one magnetic run in fifty ended in another state."}, "notes": ["The hull is built from a list of measured and predicted phases of these elements, in the same method. Most of those were relaxed by a learned potential and then loosely by DFT, which in a few left the potential's cell as it was.", "In our tests the cohesive energies of 22 transition metals missed by 0.4 eV per atom on average, and a compound carries its elements' errors in proportion.", "The formation energy leaves out zero-point energy, which matters with so much hydrogen.", "An organic compound can lie far above the hull and still keep, since its bonds change only over high barriers.", "The groups are judged by their atoms' distances, and leave out bonds to metals.", "A label such as H1 counts that element's sites, in the structure's order.", "Our list of phases has no other structure of this formula, so none was compared.", "r²SCAN binds monovalent Cu in oxides too weakly against divalent Cu and the metal, by about 0.1 eV for each Cu atom in our test against measurement. So it makes Cu₂O unstable against CuO and Cu, though the real one is stable.", "Without a U, the gap in r²SCAN+rVV10 of a compound with moments on an open d shell can be several times too narrow.", "r²SCAN+rVV10 can choose the wrong magnetic order, or give one to a crystal that really has none."], "structure": {"cell": {"a": 31.283, "b": 5.812, "c": 7.645, "beta": 98.97}, "sites": [["Cu", "4a", 0, 0, 0], ["H", "8f", 0.0255, 0.2619, 0.2716], ["H", "8f", 0.0556, 0.3775, 0.5101], ["H", "8f", 0.1122, 0.0549, 0.1931], ["H", "8f", 0.1429, 0.4099, 0.4583], ["H", "8f", 0.189, 0.1084, 0.1661], ["H", "8f", 0.22, 0.5339, 0.9351], ["H", "8f", 0.2433, 0.1861, 0.7873], ["C", "8f", 0.1226, 0.27, 0.8288], ["C", "8f", 0.1359, 0.0727, 0.7476], ["C", "8f", 0.1531, 0.4361, 0.8962], ["C", "8f", 0.1792, 0.0433, 0.7322], ["C", "8f", 0.1965, 0.4048, 0.8816], ["C", "8f", 0.2095, 0.2094, 0.799], ["P", "8f", 0.0661, 0.3122, 0.8374], ["O", "4e", 0, 0.1578, 0.25], ["O", "8f", 0.0405, 0.2779, 0.6534], ["O", "8f", 0.0523, 0.1595, 0.9796], ["O", "8f", 0.0634, 0.4261, 0.3856]], "relaxed_in": "r²SCAN+rVV10", "before_relaxation": {"source": "a measured one from the Crystallography Open Database", "space_group": "C2/c", "cell": {"a": 31.611, "b": 6.087, "c": 7.626, "beta": 97.53}, "sites": [["Cu", "4a", 0, 0, 0], ["H", "8f", 0.0259, 0.2719, 0.2641], ["H", "8f", 0.071, 0.3803, 0.4908], ["H", "8f", 0.1156, 0.0211, 0.2012], ["H", "8f", 0.1416, 0.4422, 0.44], ["H", "8f", 0.1874, 0.0754, 0.1827], ["H", "8f", 0.2139, 0.4967, 0.9188], ["H", "8f", 0.2365, 0.182, 0.7909], ["C", "8f", 0.1209, 0.2747, 0.823], ["C", "8f", 0.1352, 0.0855, 0.7459], ["C", "8f", 0.1502, 0.4293, 0.8879], ["C", "8f", 0.1786, 0.0528, 0.7346], ["C", "8f", 0.194, 0.3918, 0.8746], ["C", "8f", 0.2078, 0.2041, 0.7983], ["P", "8f", 0.0652, 0.3125, 0.8345], ["O", "4e", 0, 0.1777, 0.25], ["O", "8f", 0.0416, 0.2721, 0.6473], ["O", "8f", 0.0521, 0.1536, 0.97], ["O", "8f", 0.0584, 0.4429, 0.3755]]}}, "values": {"formation_energy_eV_per_atom": -0.59, "energy_above_hull_meV_per_atom": 132, "cohesive_energy_eV_per_atom": 4.93, "band_gap_eV": 1.35, "gap_is_direct": false, "least_direct_gap_eV": 1.39, "density_g_per_cm3": 1.91, "volume_Å3_per_atom": 9.53, "magnetic_order": "antiferromagnetic", "kind_of_order_is_decided_in_this_method": true, "net_moment_μB_per_formula_unit": 0.0, "covalent_groups_of_non_metals_per_formula_unit": {"H2O": 1, "C6H6O3P": 2}, "dimensions_of_bonding": 2, "is_polar": false, "nearest_neighbours_Å": {"H–O": 0.99, "H–C": 1.08, "C–C": 1.39, "P–O": 1.52, "Cu–O": 1.91}, "neighbours": {"Cu": "6 O (2 at 1.91, 2 at 2.12 and 2 at 2.26 Å) [CuO₆ octahedron, uneven bonds, angles 85 to 95°]", "H1": "1 O at 0.99 Å, facing 1 O at 1.66 Å (O–H···O 158°)", "H2": "2 O at 1.06 and 1.39 Å (168° apart)", "H3, H4, H5, H6 and H7": "1 C at 1.08 to 1.09 Å", "C1": "2 C at 1.40 Å (120° apart) and 1 P at 1.80 Å", "C2, C3, C4, C5 and C6": "1 H at 1.08 to 1.09 Å and 2 C at 1.39 to 1.40 Å (C–C–C 120°)", "P": "3 O (2 at 1.52 and 1 at 1.57 Å) and 1 C at 1.80 Å", "O1": "2 H at 0.99 Å (105° apart) and 2 Cu at 2.12 Å (Cu–O–Cu 129°)", "O2": "1 H at 1.39 Å, 1 P at 1.52 Å and 1 Cu at 2.26 Å (P–O–Cu 138°)", "O3": "1 P at 1.52 Å and 1 Cu at 1.91 Å (P–O–Cu 133°)", "O4": "1 H at 1.06 Å and 1 P at 1.57 Å"}, "shortest_distances_of_other_pairs_Å": {"Cu–Cu": 3.82}, "lowest_mixture_of_other_formulas": [{"formula": "CH5PO3", "space_group": "P2_1/c", "share_of_atoms": 0.278, "formation_energy_eV_per_atom": -1.091, "structure_is_from": "the Materials Project"}, {"formula": "C", "share_of_atoms": 0.264}, {"formula": "H3PO4", "space_group": "P2_1/c", "share_of_atoms": 0.222, "formation_energy_eV_per_atom": -1.641, "structure_is_from": "the Materials Project"}, {"formula": "CH4", "space_group": "I-43m", "share_of_atoms": 0.208, "formation_energy_eV_per_atom": -0.258, "structure_is_from": "the Materials Project"}, {"formula": "Cu", "share_of_atoms": 0.028}], "energy_above_that_mixture_meV_per_atom": 132}, "measured": ["Measured at 293 K: a = 31.611 Å, b = 6.087 Å, c = 7.626 Å and β = 97.53° (Wilke et al., Dalton transactions, 2016; COD 7040827). The relaxed volume is 5.6% smaller. In the measured cell, the relaxed fractional coordinates put every atom but H within 0.20 Å of its measured place, and every H within 0.53 Å. A measured place of H is often rough, above all where it was found with X-rays, which hardly see H and put it too near the atom that it is bonded to."], "notes_on_the_results": {"notes": ["DFT reaches this structure both by itself and after a learned potential has taken the relaxation's first steps. No distortion of lower symmetry was looked for, except any that an order of spins or orbitals brings, so the crystal may be unstable against one.", "Its volume ends 6% smaller than in the measured structure from which it began. The calculation leaves out thermal and zero-point expansion.", "Through its 6 O, Cu shares corners with 2 Cu (Cu–O–Cu 129°) and 4 P. Through its 1 C and 3 O, P shares corners with 2 Cu.", "The strongest bonds, judged by their lengths, form layers, and the shortest contact between those is H–H at 2.37 Å. Between atoms other than H it is C–C at 3.58 Å.", "The formation energy is relative to fcc Cu, H₂ molecules, graphite, black P (measured enthalpies usually start from red P or else from white P, which lies higher) and O₂ molecules.", "The band gap is indirect, from the zone-boundary point k = (0.5, 0.5, 0) to the zone-boundary point k = (0.5, 0.5, −0.5). The least direct gap lies at the zone-boundary point k = (0.5, 0.5, −0.5). Here k is in the reciprocal axes of the conventional cell."]}, "run_times": {"relaxation_and_ground_state": ["The learned potential PET-MAD, first guess at the structure, which DFT may not use (72 atoms): 26 s on 4 vCPUs (Intel Xeon).", "r²SCAN+rVV10 single point, 14 runs: from 7 s (72 atoms, 15 k-points, light settings) to 31 s (144 atoms, 8 k-points, spin-polarised, light settings) on 16 vCPUs (AMD EPYC), summing to 4.5 min.", "r²SCAN+rVV10 relaxation, 4 runs (72 atoms, spin-polarised): from 45 s (15 k-points, 10 steps) to 93 s (64 k-points, 5 steps) on 16 vCPUs (AMD EPYC), summing to 4.1 min.", "r²SCAN+rVV10 single point with band energies, 2 runs (72 atoms, 64 k-points, spin-polarised): 93 s (bands at 81 k-points) and 94 s (bands at 72 k-points) on 16 vCPUs (AMD EPYC).", "Together these used 3.2 vCPU-hours."]}}